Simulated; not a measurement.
{"material": "amorphous Zr₄₄Ta₂₈Mg₁₅Y₁₃ oxide", "family": "amorphous high-κ oxides", "design": {"base": "Zr", "second": "Y", "second_percent": 13, "third": "Mg", "third_percent": 15, "fourth": "Ta", "fourth_percent": 28, "nitrogen": 0}, "nominal_atomic_percent": {"Mg": 5.13, "O": 65.81, "Ta": 9.57, "Y": 4.44, "Zr": 15.04}, "method": "The learned potential PET-MAD-S 1.6 cooled 6 melts of about 100 atoms (starting temperature 4100 to 4300 K) at 90 to 95 K/ps, with its pressure corrected to DFT's, to 45% of their starting temperature, and then to 300 K in a few ps. r²SCAN+rVV10 then relaxed each glass's atoms and volume at 0 K. Springs kept the hot anions from pairing. So fast a quench leaves more disorder than a real glass has, and the composition may really crystallise or unmix. VASP then calculated the cells in r²SCAN+rVV10 at one k-point, without spin. A cell counts as relaxed if no force is over 0.15 eV/Å. A learned potential proposes how the ions follow a strain or a field, and directions in which it slides are pinned. That can leave one cell's modulus a fifth too high. The moduli are Voigt's averages, an upper bound. Neighbours are counted within 1.32 times the cation's usual distance to its three nearest anions, and their means are over the cations. The mean bond length averages each kind of bond's median. The formation energy is from the elements' crystals and molecules, whose runs had their own cutoff and k-meshes, with no correction. The electrons' responses are plain r²SCAN's. The spectrum is of independent electrons on a finer mesh, with the empty bands raised by HSE06's shift. Tauc's line is fitted where α is 30,000 to 200,000 per cm, and no gap is given where it ends well below the cells' lowest transitions. The index is at 633 nm, from ε∞ in a finite field, with that spectrum's dispersion.", "check_against_measurements": {"summary": "Against measurements on dense films and bulk glasses of oxides and oxynitrides, this method's mean error, and its root-mean-square error in a change, were: density 1% low and 5% (45 cases); Young's modulus 18% low and 21% (29 cases); index 1% high and 3% (34 cases); dielectric constant κ 3% low and 37% (76 cases); Tauc gap 13% low and 23% (31 cases, and 1 with no value). Over amorphous materials of all sorts, they were 1% high and 2% for 50 bond lengths, and 1% high and 13% for 53 coordination numbers. No formation energy or thermal conductivity was compared.", "properties": {"density": {"bar": "met", "least_change_taken_as_resolved": "12%"}, "Young's modulus": {"bar": "missed, with an error in a change of 21% (23% among films), against a bar of 11% and 64% for predicting no change", "least_change_taken_as_resolved": "26%"}, "refractive index": {"bar": "missed, with an error in a change of 4.1% among films, against a bar of 3.5% and 19% for predicting no change", "least_change_taken_as_resolved": "7%"}, "dielectric constant κ": {"bar": "missed, with an error in a change of 37% (45% among films), against a bar of 15% and 90% for predicting no change", "least_change_taken_as_resolved": "57%"}, "Tauc gap": {"bar": "missed, with an error in a change of 23%, against a bar of 9% and 39% for predicting no change", "least_change_taken_as_resolved": "26%"}, "mean bond length": {"bar": "missed, with an error in a change of 2.7% among films, against a bar of 2% and 22% for predicting no change", "least_change_taken_as_resolved": "4%"}, "mean coordination number": {"bar": "missed, with an error in a change of 13% (15% among films), against a bar of 10% and 69% for predicting no change", "least_change_taken_as_resolved": "17%"}}}, "known_limit": "In the comparison with measurements, five of nine films with much La or Zr had a calculated κ of 1.6 to 1.8 times the measured one, though two of LaLuO₃ had a third too little. So a rise in κ that comes from adding either may not be real.", "density_g_per_cm3": {"mean": 6.051, "standard_error": 0.08, "cells": 6}, "youngs_modulus_gpa": {"mean": 114.701, "standard_error": 3.582, "cells": 6}, "refractive_index": {"mean": 2.101, "standard_error": 0.009, "cells": 4}, "static_dielectric_constant": {"mean": 21.897, "standard_error": 1.068, "cells": 4}, "tauc_gap_ev": {"mean": 4.913, "standard_error": 0.083, "cells": 4}, "mean_coordination": {"mean": 6.054, "standard_error": 0.071, "cells": 6}, "mean_bond_length_angstrom": {"mean": 2.098, "standard_error": 0.004, "cells": 6}, "formation_energy_ev_per_atom": {"mean": -3.416, "standard_error": 0.006, "cells": 6}, "reuss_lower_bound_on_youngs_modulus_gpa": 99.824, "neighbours": {"Mg": {"O": {"number": 5.167, "median_distance_angstrom": 2.035}}, "O": {"Mg": {"number": 0.394, "median_distance_angstrom": 2.035}, "Ta": {"number": 0.824, "median_distance_angstrom": 1.967}, "Y": {"number": 0.458, "median_distance_angstrom": 2.309}, "Zr": {"number": 1.466, "median_distance_angstrom": 2.123}}, "Ta": {"O": {"number": 5.684, "median_distance_angstrom": 1.967}}, "Y": {"O": {"number": 6.667, "median_distance_angstrom": 2.309}}, "Zr": {"O": {"number": 6.4, "median_distance_angstrom": 2.123}}}, "spectrum": {"note": "Near and below the gap it includes the defect states that so fast a quench leaves.", "photon_energy_ev": [3.9, 4.4, 4.9, 5.4, 5.9, 6.4, 6.9, 7.4, 7.9], "epsilon_2": [0.0, 0.0, 0.033, 0.397, 1.516, 3.14, 4.704, 5.384, 5.283]}, "notes_on_the_results": {"remarks": ["HSE06's highest filled and lowest empty levels at Γ, which may be a defect's, lie 5.07, 4.71, 4.67, 4.85 eV apart in the cells. It puts the six levels on each side of the gap 1.09 eV further apart, on average, than r²SCAN does.", "Tauc's line is fitted to the cells' mean r²SCAN spectrum of independent electrons, raised by that much, where α is 30,000 to 200,000 cm⁻¹. α first reaches 10,000 cm⁻¹ at 5.10 eV and 100,000 cm⁻¹ at 5.70 eV.", "The cells' own indices are 2.099, 2.075, 2.115, 2.115, and those cells' mean density is 6.163 g/cm³."]}, "run_times": ["melt and quench on the learned potential PET-MAD-S 1.6 (with VASP's single points, to correct its pressure), 6 runs (99 to 100 atoms): 5,459 to 7,669 s each on 4 vCPUs (AMD EPYC).", "r²SCAN+rVV10 relaxation in VASP, 6 runs (99 to 100 atoms): 318 to 908 s each on 16 vCPUs (AMD EPYC, Intel Xeon).", "r²SCAN response to a field in VASP, 4 runs (99 to 100 atoms): 1,763 to 2,539 s each on 16 vCPUs (AMD EPYC).", "r²SCAN+rVV10 force constants in VASP, 4 runs (99 to 100 atoms): 457 to 819 s each on 16 vCPUs (AMD EPYC, Intel Xeon).", "r²SCAN+rVV10 elastic constants in VASP, 6 runs (99 to 100 atoms): 689 to 1,576 s each on 16 vCPUs (AMD EPYC).", "HSE06 levels in VASP, 4 runs (99 to 100 atoms): 202 to 326 s each on 16 vCPUs (AMD EPYC).", "r²SCAN optical spectrum in VASP, 4 runs (99 to 100 atoms): 569 to 991 s each on 16 vCPUs (AMD EPYC, Intel Xeon)."]}